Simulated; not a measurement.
{"formula": "YMo3B7", "space_group": "Pnma", "property": "electric field gradients and quadrupole couplings", "method": {"name": "r²SCAN", "program": "dft", "known_error": "In our tests on 74 crystals, 83 quadrupole couplings of various elements lay typically 10% from the measured ones, and within 25% four times in five, though small ones can be far off."}, "notes": ["The gradients are for atoms at rest. Vzz is the tensor's principal value of largest size. A coupling is the size of eQVzz/h, for the isotope's tabulated quadrupole moment Q (Stone, IAEA, INDC(NDS)-0833, 2021). A site's number counts its element's sites in the structure's order."], "caution": "Some of these results are doubtful; see the notes after them.", "structure": {"cell": {"a": 11.007, "b": 3.097, "c": 12.864}, "sites": [["Y", "4c", 0.0508, 0.25, 0.1919], ["Mo", "4c", 0.1182, 0.25, 0.4733], ["Mo", "4c", 0.1601, 0.25, 0.9361], ["Mo", "4c", 0.1842, 0.25, 0.7016], ["B", "4c", 0.2515, 0.25, 0.3266], ["B", "4c", 0.2696, 0.25, 0.0816], ["B", "4c", 0.3138, 0.25, 0.5667], ["B", "4c", 0.3336, 0.25, 0.8333], ["B", "4c", 0.4321, 0.25, 0.1153], ["B", "4c", 0.4624, 0.25, 0.5181], ["B", "4c", 0.4893, 0.25, 0.8635]], "relaxed_in": "r²SCAN", "starting_structure": "a measured one from the Crystallography Open Database"}, "values": {"sites": {"Y": {"Vzz_1e21_V_per_m2": 2.23, "asymmetry": 0.6}, "Mo1": {"Vzz_1e21_V_per_m2": -2.57, "asymmetry": 0.74, "isotope": "95Mo", "quadrupole_coupling_size_MHz": 1.37, "highest_NQR_line_MHz": 0.378}, "Mo2": {"Vzz_1e21_V_per_m2": 3.03, "asymmetry": 0.62, "isotope": "95Mo", "quadrupole_coupling_size_MHz": 1.61, "highest_NQR_line_MHz": 0.453}, "Mo3": {"Vzz_1e21_V_per_m2": 3.65, "asymmetry": 0.89, "isotope": "95Mo", "quadrupole_coupling_size_MHz": 1.94, "highest_NQR_line_MHz": 0.523}, "B1": {"Vzz_1e21_V_per_m2": 0.23, "asymmetry": 0.02, "Vzz_axis": "at 59° to its shortest bond (to B)", "isotope": "11B", "quadrupole_coupling_size_MHz": 0.228, "highest_NQR_line_MHz": 0.114}, "B2": {"Vzz_1e21_V_per_m2": 0.64, "asymmetry": 0.87, "Vzz_axis": "at 67° to its shortest bond (to B)", "isotope": "11B", "quadrupole_coupling_size_MHz": 0.63, "highest_NQR_line_MHz": 0.352}, "B3": {"Vzz_1e21_V_per_m2": -0.53, "asymmetry": 0.29, "Vzz_axis": "at 26° to its shortest bond (to B)", "isotope": "11B", "quadrupole_coupling_size_MHz": 0.519, "highest_NQR_line_MHz": 0.263}, "B4": {"Vzz_1e21_V_per_m2": -0.33, "asymmetry": 0.12, "Vzz_axis": "at 34° to its shortest bond (to B)", "isotope": "11B", "quadrupole_coupling_size_MHz": 0.328, "highest_NQR_line_MHz": 0.164}, "B5": {"Vzz_1e21_V_per_m2": 0.5, "asymmetry": 0.11, "Vzz_axis": "at 68° to its shortest bond (to B)", "isotope": "11B", "quadrupole_coupling_size_MHz": 0.489, "highest_NQR_line_MHz": 0.245}, "B6": {"Vzz_1e21_V_per_m2": -0.45, "asymmetry": 0.0, "Vzz_axis": "at 36° to its shortest bond (to B)", "isotope": "11B", "quadrupole_coupling_size_MHz": 0.439, "highest_NQR_line_MHz": 0.22}, "B7": {"Vzz_1e21_V_per_m2": -0.49, "asymmetry": 0.5, "Vzz_axis": "along a", "isotope": "11B", "quadrupole_coupling_size_MHz": 0.481, "highest_NQR_line_MHz": 0.25}}}, "ground_state": {"method": "r²SCAN", "program": "dft", "energy_above_hull_meV_per_atom": 0, "magnetic_order": "none"}, "notes_on_the_results": {"notes": ["By Löwdin's projections, B2's p orbital along the axis of Vzz holds 0.80 electrons, and the two across it 0.87 each on average; B3's p orbital along the axis of Vzz holds 0.89 electrons, and the two across it 0.84 each on average; B5's p orbital along the axis of Vzz holds 0.82 electrons, and the two across it 0.87 each on average. These counts move charge from anions to cations, so they compare only between sites with like neighbours, and to about 0.03 electron. In our tests an imbalance of under 0.2 electron followed the gradient poorly.", "At Y, Mo1, Mo2 and Mo3, a coarser mesh of k-points may change the gradient by up to a quarter, or by 0.04 × 10²¹ V/m² where it is small.", "Where the asymmetry is near 1, Vzz's sign and axis say little."]}, "run_times": {"this_property": ["r²SCAN single point with electric field gradients, 2 runs (44 atoms): 12 s (120 k-points) and 21 s (234 k-points) on 16 vCPUs (AMD EPYC).", "r²SCAN single point (44 atoms, 216 k-points): 35 s on 16 vCPUs (AMD EPYC).", "Together these used 18 vCPU-minutes."]}}